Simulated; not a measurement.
{"formula": "SrMo2O2(P2O7)2", "space_group": "P2_1/c", "property": "refractive index and optical absorption", "method": {"name": "r²SCAN+U by independent particles, moved to HSE06's gap, without excitons, local fields, phonons or spin–orbit coupling", "program": "dft", "known_error": "We have no test on magnets, and in our tests on 54 other crystals with direct gaps over 1.2 eV, it missed the refractive index measured below the gap by 3% on average."}, "notes": ["In a magnet one shift for all transitions is crude, and those within an ion's own shell, which colour many such crystals, are missing.", "The onsets share the error of HSE06's gap. In our one test on a magnet of a 4d or 5d metal HSE06's gap was about 2 eV wider than the measured one, and in 44 magnetic insulators of 3d metals it missed by 0.7 eV on average.", "Coordinates of k are in the reciprocal axes of the conventional cell.", "The remaining notes are on the crystal's structure and ground state.", "The gap in r²SCAN+U may be too narrow, but a U on Mo or W can also open a gap in a crystal that is really a metal.", "r²SCAN+U can choose the wrong magnetic order, or give one to a crystal that really has none.", "A U can give moments to a compound with one d electron that really has none, as it does the metal SrVO₃, and VO₂, whose ions really pair."], "caution": "Some of these results are doubtful; see the notes after them.", "values": {"refractive_index_at_long_wavelengths": 1.83, "electronic_permittivity": 3.34, "refractive_index_at_589_nm": 1.87, "refractive_index_at_589_nm_by_polarisation": {"at 20° from c": 1.8, "along b": 1.85, "at 20° from a": 1.95}, "birefringence_at_long_wavelengths": 0.133, "birefringence_at_589_nm": 0.152, "abbe_number": 25, "onset_of_direct_absorption_at_1_per_μm_eV": 3.22, "onset_above_band_gap_eV": 0.0, "onset_of_direct_absorption_at_10_per_μm_eV": 3.98, "direct_absorption_at_589_nm_per_μm": 0, "efficiency_of_an_ideal_solar_cell_0.5_μm_thick_by_direct_absorption_percent": 1.2}, "structure": {"cell": {"a": 7.956, "b": 7.76, "c": 12.309, "beta": 129.27}, "sites": [["Sr", "2a", 0, 0, 0], ["Mo", "4e", 0.3909, 0.2187, 0.8373], ["P", "4e", 0.038, 0.615, 0.2138], ["P", "4e", 0.3456, 0.0981, 0.5638], ["O", "4e", 0.0823, 0.1506, 0.2284], ["O", "4e", 0.0988, 0.7308, 0.6743], ["O", "4e", 0.1372, 0.0048, 0.4312], ["O", "4e", 0.2206, 0.0124, 0.8118], ["O", "4e", 0.2773, 0.2046, 0.6349], ["O", "4e", 0.369, 0.6214, 0.585], ["O", "4e", 0.4289, 0.2202, 0.5106], ["O", "4e", 0.4953, 0.0406, 0.3385]], "relaxed_in": "r²SCAN+U (U = 2.7 eV on Mo)", "starting_structure": "a calculated one from the Materials Project"}, "ground_state": {"method": "r²SCAN+U", "program": "dft", "energy_above_hull_meV_per_atom": 0, "magnetic_order": "antiferromagnetic"}, "notes_on_the_results": {"notes": ["Every transition is moved up by 0.51 eV, which makes the least direct gap 3.22 eV, as in HSE06. That is also its band gap.", "The transition across r²SCAN+U's least direct gap, at a point near k = (0.08, 0, −0.42), is weak: its Kane energy 2|p|²/m is 0.01 eV, as a mean over polarisations. Several states lie at each end, and the Kane energy is summed over those at one end. No transition at that point up to 3.0 eV higher has a mean Kane energy of 1 eV.", "The polarisations' onsets lie close together: their spread, from where one reaches 1 per μm to where all do, is 0.01 eV.", "Up to 10 eV, the mean ε₂, smoothed, has peaks of 2.2 at 5.9 eV, 1.9 at 7.9 eV, 2.1 at 8.5 eV and 2.2 at 9.5 eV.", "HSE06 can hold up moments and open a false gap in a compound of a 4d or 5d metal that is really a metal, as many ruthenates and molybdates are."]}, "run_times": {"this_property": ["HSE06 single point with band energies (46 atoms, 18 k-points, bands at 3 k-points, spin-polarised): 1.9 min on 32 vCPUs (AMD EPYC).", "r²SCAN+U single point with independent-particle optics, 2 runs (46 atoms, 72 k-points, spin-polarised): 2.8 min (1 k-point for the optics, 100 empty bands) and 58 min (160 empty bands) on 16 vCPUs (AMD EPYC).", "Together these used 17 vCPU-hours."]}}